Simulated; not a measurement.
{"formula": "CoAsS", "space_group": "Pca2_1", "property": "electric field gradients and quadrupole couplings", "method": {"name": "r²SCAN", "program": "dft", "known_error": "In our tests on 74 crystals, 83 quadrupole couplings of various elements lay typically 10% from the measured ones, and within 25% four times in five, though small ones can be far off."}, "notes": ["The gradients are for atoms at rest. Vzz is the tensor's principal value of largest size. A coupling is the size of eQVzz/h, for the isotope's tabulated quadrupole moment Q (Stone, IAEA, INDC(NDS)-0833, 2021).", "The remaining notes are on the crystal's structure and ground state.", "A real form can lie above another if it is made at high pressure or temperature. DFT can also misrank two forms, as r²SCAN puts rutile above anatase, and hcp Co above bcc.", "The gap in r²SCAN is typically 20 to 30% too narrow, by our tests."], "caution": "The crystal's structure or ground state is in some doubt; see the notes after the results.", "values": {"sites": {"Co": {"Vzz_1e21_V_per_m2": -3.3, "asymmetry": 0.06, "isotope": "59Co", "quadrupole_coupling_size_MHz": 33.5, "highest_NQR_line_MHz": 7.17}, "As": {"Vzz_1e21_V_per_m2": 24.9, "asymmetry": 0.06, "Vzz_axis": "towards a neighbouring S", "isotope": "75As", "quadrupole_coupling_size_MHz": 187, "highest_NQR_line_MHz": 93.8}, "S": {"Vzz_1e21_V_per_m2": 6.91, "asymmetry": 0.11, "isotope": "33S", "quadrupole_coupling_size_MHz": 11.6, "highest_NQR_line_MHz": 5.81}}}, "structure": {"cell": {"a": 5.561, "b": 5.567, "c": 5.556}, "sites": [["Co", "4a", 0.0051, 0.2408, 0], ["As", "4a", 0.1198, 0.6305, 0.1178], ["S", "4a", 0.1175, 0.1307, 0.3808]], "relaxed_in": "r²SCAN", "starting_structure": "a measured one from the Crystallography Open Database"}, "ground_state": {"method": "r²SCAN", "program": "dft", "energy_above_hull_meV_per_atom": 6, "magnetic_order": "none"}, "notes_on_the_results": {"notes": ["Among the atoms of As, Vzz lies along 4 different directions.", "By Löwdin's projections, As's p orbital along the axis of Vzz holds 0.86 electrons, and the two across it 1.24 each on average. These counts move charge from anions to cations, so they compare only between sites with like neighbours, and to about 0.03 electron. In our tests such counts followed large changes of a gradient, but not always those of about 10%.", "The remaining notes are on the crystal's structure and ground state.", "The crystal lies 6 meV per atom above another structure of this formula, one from the Materials Project in space group Pmn2_1."]}, "run_times": {"this_property": ["r²SCAN single point with electric field gradients (12 atoms, 250 k-points): 32 s on 4 vCPUs (AMD EPYC).", "r²SCAN single point (12 atoms, 250 k-points): 42 s on 4 vCPUs (AMD EPYC).", "Together these used 4.9 vCPU-minutes."]}}